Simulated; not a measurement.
{"formula": "NaPr4N2I7", "space_group": "Pna2_1", "property": "Bader charges", "method": {"name": "r²SCAN+rVV10, with Bader's analysis of the density", "program": "our DFT code", "known_error": "In our tests on ten compounds of lanthanides with 4f in the core, our DFT code's charge on the lanthanide was 0.03 to 0.08 e higher than VASP's, and no other element's differed by more."}, "notes": ["Sites are numbered by element in the order of the structure's list, and are given only where an element's atoms differ by 0.05 e or more.", "A Bader charge is not an oxidation state: in a salt it's usually smaller, and in an alloy it also counts how the atoms share the space.", "Our own script averages the atoms' charges, and gives any maximum of the density on a bond between two like atoms of a non-metal or metalloid to those atoms.", "The values leave out spin–orbit coupling.", "The remaining notes are on the crystal's structure and ground state.", "Pr is calculated as trivalent, with its 4f electrons held in the core, so their moment and levels are left out. Its PAW file is pslibrary's, regenerated with an added f projector that was set by agreement with VASP.", "The gap in r²SCAN+rVV10 is usually too narrow, but the 4f levels that are left out, above all Pr's and Tb's, can really lie inside a wide gap, and make the real one narrower still.", "With spin–orbit coupling a gap in r²SCAN+rVV10 is usually too narrow, so it needn't be nearer the real one than the gap without.", "The ground state's values with spin–orbit coupling are our DFT code's without it, plus the changes that VASP finds in r²SCAN, since our DFT code can't add it with our PAW files that hold 4f electrons in the core."], "caution": "The crystal's structure or ground state is in some doubt; see the notes after the results.", "values": {"mean_charges_e": {"Na": 0.86, "Pr": 1.92, "N": -1.72, "I": -0.73}, "charges_of_unlike_sites_e": {"I1": -0.7, "I2": -0.7, "I3": -0.71, "I4": -0.76, "I5": -0.73, "I6": -0.74, "I7": -0.74}, "mean_basin_volumes_Å3": {"Na": 9.9, "Pr": 21.4, "N": 16.4, "I": 47.6}}, "structure": {"cell": {"a": 14.022, "b": 10.85, "c": 12.126}, "sites": [["Na", "4a", 0.0972, 0.0534, 0], ["Pr", "4a", 0.0861, 0.3722, 0.3295], ["Pr", "4a", 0.0876, 0.6234, 0.565], ["Pr", "4a", 0.0911, 0.3922, 0.8098], ["Pr", "4a", 0.1033, 0.5942, 0.0735], ["N", "4a", 0.0033, 0.4883, 0.1947], ["N", "4a", 0.0042, 0.4978, 0.9443], ["I", "4a", 0.0157, 0.8554, 0.7064], ["I", "4a", 0.0298, 0.178, 0.5364], ["I", "4a", 0.053, 0.8241, 0.3586], ["I", "4a", 0.2078, 0.3145, 0.0495], ["I", "4a", 0.229, 0.638, 0.8407], ["I", "4a", 0.239, 0.399, 0.5865], ["I", "4a", 0.255, 0.5726, 0.2896]], "relaxed_in": "r²SCAN+rVV10", "starting_structure": "a calculated one from the Materials Project"}, "ground_state": {"method": "r²SCAN+rVV10", "program": "our DFT code", "energy_above_hull_meV_per_atom": 0, "magnetic_order_without_4f_moments": "none"}, "notes_on_the_results": {"notes": ["The remaining notes are on the crystal's structure and ground state.", "The ground state's band edges weren't searched for again with spin–orbit coupling, so its gap with that may be too wide."]}, "run_times": {"this_property": ["Our DFT code, r²SCAN+rVV10 single point with Bader charges (56 atoms, 24 k-points): 5.3 min on 16 vCPUs (Intel Xeon)."]}}